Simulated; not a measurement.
{"material": "amorphous As₂₃Ge₁₁Se₆₆", "nominal_atomic_percent": {"As": 23.0, "Ge": 11.0, "Se": 66.0}, "how_its_cells_were_made": "A learned potential (a NEP) cooled 6 melts of about 100 atoms (starting temperature 1200 K) at 0.7 K/ps, under 0.3 GPa, and another, PET-MAD, annealed them. VASP, in r²SCAN+rVV10 without spin, then relaxed each glass's atoms and volume at 0 K. The melts were cooled under a load, which was chosen to bring six trial glasses near their measured densities. So fast a quench leaves more disorder than a real glass has, and the composition may really crystallise or unmix.", "cell": "Number 1 of 6. One cell's values scatter about the glass's.", "atoms_in_the_cell": {"As": 22, "Ge": 11, "Se": 64}, "structure": {"method": "A learned potential's quench, last relaxed in r²SCAN+rVV10 by our DFT code.", "cubic_cell_side_angstrom": 14.244, "positions_angstrom": {"As": [[1.49, 13.09, 4.59], [6.06, 9.37, 1.3], [0.75, 6.16, 2.51], [5.2, 11.57, 0.55], [12.11, 8.47, 3.71], [9.37, 2.13, 7.4], [9.33, 4.54, 12.11], [13.51, 8.02, 11.52], [10.18, 5.3, 7.88], [6.52, 10.72, 9.01], [12.86, 2.78, 13.8], [1.59, 13.7, 0.29], [2.62, 7.67, 2.98], [7.49, 13.66, 3.54], [10.62, 2.69, 2.09], [5.83, 14.22, 11.39], [2.92, 9.9, 5.79], [2.14, 10.11, 0.36], [12.78, 7.92, 7.12], [1.92, 6.11, 12.35], [0.37, 3.34, 4.45], [6.13, 1.79, 0.95]], "Ge": [[10.36, 0.25, 4.78], [4.97, 3.07, 7.88], [3.27, 4.83, 9.54], [8.91, 8.89, 3.43], [6.73, 5.09, 10.32], [14.12, 13.85, 11.89], [5.97, 13.91, 8.14], [5.01, 4.96, 1.8], [2.82, 2.14, 2.32], [7.91, 6.83, 0.68], [11.79, 12.0, 10.24]], "Se": [[6.95, 12.09, 7.02], [11.01, 10.57, 12.05], [1.08, 4.98, 10.38], [12.02, 1.19, 3.4], [9.74, 5.52, 0.04], [4.09, 2.66, 10.05], [5.13, 1.17, 6.49], [8.32, 1.45, 4.62], [7.14, 3.45, 11.97], [13.52, 13.08, 14.04], [12.55, 4.08, 1.6], [5.83, 6.06, 14.13], [6.45, 8.23, 6.47], [7.91, 0.22, 1.25], [10.97, 0.31, 7.06], [11.43, 8.87, 8.88], [1.97, 0.55, 12.36], [10.95, 11.1, 8.2], [0.75, 7.96, 8.12], [3.82, 10.82, 12.97], [9.92, 8.88, 5.5], [1.44, 10.15, 7.67], [4.36, 8.84, 7.44], [7.96, 9.05, 14.07], [0.49, 11.16, 3.51], [9.54, 12.45, 3.88], [8.08, 6.69, 3.05], [4.43, 0.41, 2.01], [4.35, 13.21, 9.73], [10.7, 9.19, 1.89], [1.63, 8.43, 11.67], [4.72, 6.43, 10.55], [6.53, 3.4, 2.73], [7.76, 8.78, 8.36], [3.19, 3.85, 0.71], [0.88, 0.92, 7.29], [4.49, 6.33, 3.66], [7.32, 0.83, 9.7], [3.41, 11.11, 2.19], [2.98, 7.85, 0.61], [7.1, 12.32, 12.26], [2.76, 2.88, 4.55], [14.14, 12.2, 10.18], [12.51, 4.61, 12.1], [13.08, 9.87, 12.92], [10.7, 1.77, 14.06], [14.02, 13.35, 6.24], [7.06, 10.42, 3.25], [8.35, 11.54, 10.42], [13.97, 2.86, 6.75], [12.68, 1.27, 10.98], [10.46, 3.33, 9.26], [3.35, 4.69, 7.18], [10.78, 14.13, 10.72], [8.55, 6.49, 10.86], [12.74, 10.59, 4.78], [13.78, 6.17, 13.32], [0.14, 5.73, 4.81], [10.08, 3.91, 5.89], [3.42, 12.24, 5.89], [0.75, 1.18, 1.73], [12.52, 5.8, 8.25], [6.97, 4.38, 8.05], [13.89, 8.22, 1.89]]}}, "density": {"method": "The volume that VASP's r²SCAN+rVV10 gave after the learned potential's quench.", "known_error": "It was about 4% under the measured density in 32 chalcogenide glasses and films.", "g_per_cm3": 4.31}, "thermal_conductivity": {"method": "Calculated by the harmonic theory of Allen and Feldman, in r²SCAN+rVV10 without spin, by our plane-wave PAW DFT code. That relaxed the cell's atoms again at its volume, to 0.003 eV/Å, and found its force constants by perturbation theory, at 300 eV and Γ. They were interpolated to 4×4×4 wavevectors, with the long-ranged forces of the Born charges. A mode's diffusivity sums its couplings to the others by the heat flux, and we gave that sum's delta function a Gaussian's standard deviation of 0.39 meV, which is four spacings of the lower half of the modes. The modes have Bose–Einstein statistics, and the structure is frozen at every temperature. Anharmonicity, the long free paths of sound waves, any electrons' heat and a film's interfaces are left out.", "known_error": "It usually reads low, and it failed its check on changes. For about 35 chalcogenide glasses and films at room temperature, it gave a median of about 0.75 of the measured value, and 0.6 to 1.15 for eight in ten. Most bulk selenides read about 0.7, as did Ge₂Sb₂Te₅, the best-measured film, while one laboratory's films and two Te-rich glasses mostly read high. It followed the changes among bulk Ge–Ga–Se glasses, but among like tellurides it did worse than assuming none. Other temperatures are unchecked, and many such glasses soften or crystallise below 600 K.", "at_300_k_w_per_m_k": 0.137, "along_x_y_and_z_at_300_k_w_per_m_k": [0.155, 0.15, 0.105], "by_temperature_w_per_m_k": {"100 K": 0.123, "150 K": 0.13, "200 K": 0.134, "250 K": 0.136, "300 K": 0.137, "400 K": 0.138, "500 K": 0.138, "600 K": 0.138}}, "dielectric_response": {"method": "Perturbation theory in r²SCAN+rVV10 by our DFT code, on one shifted k-point, with the ions' part from the harmonic modes at Γ. One soft mode can dominate that part in a cell.", "known_error": "These weren't checked against measurements, and defect levels in a quenched cell's gap can inflate them. In 99 chalcogenide cells the electronic constant was a median 6% above that of a method in VASP, and the static one 9%.", "electronic_dielectric_constant": 7.42, "static_dielectric_constant": 12.6, "mean_born_charges_e": {"As": 1.78, "Ge": 2.44, "Se": -1.03}}, "run_times": ["r²SCAN+rVV10 relaxation, perturbation theory with a field and Allen–Feldman sums in our DFT code (97 atoms): 958 s on 16 vCPUs (AMD EPYC)."]}